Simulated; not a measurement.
{"formula": "NaTiVS4", "space_group": "Cm", "property": "relaxed structure and formation energy", "method": {"name": "r²SCAN", "program": "dft", "known_error": "On compounds other than oxides and halides in our tests, it missed measured formation enthalpies by 0.06 eV per atom and volumes by 1.6% on average. Its competing phases and elements may have used any of our builds. Put on one zero, their energies agreed within 0.13 meV per atom in nine of ten, but about one magnetic run in fifty ended in another state."}, "notes": ["A learned potential took the relaxation's first steps, and DFT finished it. No distortion of lower symmetry was looked for, except any that an order of spins or orbitals brings, so the crystal may be unstable against one.", "The hull is built from a list of measured and predicted phases of these elements, in the same method. Most of those were relaxed by a learned potential and then loosely by DFT, which in a few left the potential's cell as it was.", "In our tests the cohesive energies of 22 transition metals missed by 0.4 eV per atom on average, and a compound carries its elements' errors in proportion.", "A label such as S1 counts that element's sites, in the structure's order.", "Our list of phases has no other structure of this formula, so none was compared.", "The relaxed crystal is itself among the listed phases, one from the Materials Project.", "Its gap is called direct or indirect in the zone of the magnetic cell, which is twice as large as the crystal's primitive cell and folds its bands.", "r²SCAN can choose the wrong magnetic order, or give one to a crystal that really has none."], "caution": "Some of these results are doubtful; see the notes after them.", "values": {"formation_energy_eV_per_atom": -1.421, "energy_above_hull_meV_per_atom": 0, "cohesive_energy_eV_per_atom": 4.6, "band_gap_eV": 0.23, "gap_is_direct": false, "least_direct_gap_eV": 0.37, "density_g_per_cm3": 2.92, "volume_Å3_per_atom": 20.28, "magnetic_order": "antiferromagnetic", "kind_of_order_is_decided_in_this_method": true, "net_moment_μB_per_formula_unit": 0.0, "dimensions_of_bonding": 3, "is_polar": true, "nearest_neighbours_Å": {"Ti–S": 2.38, "V–S": 2.42, "Na–S": 2.84}, "neighbours": {"Na": "6 S at 2.84 to 2.99 Å [NaS₆ trigonal prism]", "Ti": "6 S at 2.38 to 2.50 Å [TiS₆ octahedron, angles 87 to 94°]", "V": "6 S at 2.42 to 2.45 Å [VS₆ octahedron]", "S1": "1 Ti at 2.38 Å, 2 V at 2.43 Å and 1 Na at 2.89 Å", "S2": "2 V at 2.42 Å, 1 Ti at 2.50 Å and 2 Na at 2.84 Å", "S3": "1 V at 2.45 Å, 2 Ti at 2.45 Å and 2 Na at 2.85 Å", "S4": "2 Ti at 2.40 Å, 1 V at 2.44 Å and 1 Na at 2.99 Å"}, "shortest_distances_of_other_pairs_Å": {"Ti–V": 3.32, "Na–Na": 3.45, "Ti–Ti": 3.45, "V–V": 3.45, "Na–V": 3.49, "Na–Ti": 3.98}, "lowest_mixture_of_other_formulas": [{"formula": "NaV2S4", "space_group": "C2/m", "share_of_atoms": 0.4, "formation_energy_eV_per_atom": -1.227, "structure_is_from": "Alexandria"}, {"formula": "Na2Ti2VS6", "space_group": "C2/m", "share_of_atoms": 0.314, "formation_energy_eV_per_atom": -1.523, "structure_is_from": "Alexandria"}, {"formula": "NaTi3S6", "space_group": "R-3", "share_of_atoms": 0.286, "formation_energy_eV_per_atom": -1.58, "structure_is_by_analogy": true}], "energy_above_that_mixture_meV_per_atom": 0}, "structure": {"cell": {"a": 13.978, "b": 3.451, "c": 5.938, "beta": 97.57}, "sites": [["Na", "2a", 0, 0, 0], ["Ti", "2a", 0.2491, 0, 0.4098], ["V", "2a", 0.7486, 0, 0.8874], ["S", "2a", 0.1455, 0, 0.6972], ["S", "2a", 0.3476, 0, 0.0881], ["S", "2a", 0.6497, 0, 0.1989], ["S", "2a", 0.8522, 0, 0.5882]], "relaxed_in": "r²SCAN", "before_relaxation": {"source": "a calculated one from the Materials Project", "space_group": "Cm", "cell": {"a": 13.915, "b": 3.449, "c": 5.953, "beta": 97.82}, "sites": [["Na", "2a", 0, 0, 0], ["Ti", "2a", 0.2495, 0, 0.414], ["V", "2a", 0.7486, 0, 0.8899], ["S", "2a", 0.1448, 0, 0.6989], ["S", "2a", 0.3477, 0, 0.0942], ["S", "2a", 0.65, 0, 0.2018], ["S", "2a", 0.8531, 0, 0.5943]]}}, "notes_on_the_results": {"notes": ["Through its 6 S, Na shares a face with 1 V, edges with 2 Na, 1 Ti and 2 V, and corners with 7 Ti and 2 V. Through its 6 S, Ti shares edges with 1 Na, 2 Ti and 4 V, and corners with 7 Na. Through its 6 S, V shares a face with 1 Na, edges with 2 Na, 4 Ti and 2 V, and corners with 2 Na.", "The formation energy is relative to bcc Na, ω-Ti (lower in r²SCAN than its usual form), bcc V and orthorhombic S₈.", "Calculated moments can open a gap as narrow as this crystal's in one that is really a metal, as r²SCAN's do in TaSe₂, though a real gap may also be wider."]}, "run_times": {"relaxation_and_ground_state": ["r²SCAN single point, 7 runs (7 atoms): from 18 s (240 k-points, light settings) to 44 s (288 k-points, spin-polarised, light settings) on 4 vCPUs (Intel Xeon), summing to 3.8 min.", "r²SCAN single point, 11 runs (spin-polarised): from 14 s (14 atoms, 120 k-points, light settings) to 73 s (28 atoms, 72 k-points, light settings) on 16 vCPUs, summing to 5.4 min.", "r²SCAN relaxation, 2 runs (spin-polarised): 27 s (14 atoms, 80 k-points, 5 steps) and 48 s (7 atoms, 288 k-points, 7 steps) on 16 vCPUs (Intel Xeon).", "r²SCAN single point with band energies, 3 runs (14 atoms, 392 k-points, spin-polarised): from 36 s (bands at 82 k-points) to 51 s (bands at 15 k-points) on 16 vCPUs, summing to 2.3 min.", "Together these used 2.6 vCPU-hours."]}}